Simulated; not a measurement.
{"formula": "Na3In2(PO4)3", "space_group": "C2/c", "property": "large polarons", "method": {"name": "r²SCAN, by Fröhlich's model and Feynman's solution of it, from the band masses, the Born charges and the vibrations at Γ", "program": "dft", "known_error": "In our tests on six simple semiconductors and halides, the electrons' coupling lay within 20% of the value that follows from measurements in five (listed by Devreese, arXiv:cond-mat/0004497) and was half of it in CuCl (whose measured phonon we took from memory), and holes, edges of d or f bands and compounds of Pb, Bi or Po weren't tested."}, "notes": ["Spin–orbit coupling is left out. Where an edge is made of the levels of In, other than s levels, it can change that carrier's mass severalfold, and the other values change with the mass.", "Masses are in electron masses, at the polar phonons' energy from each band edge, and α is the Fröhlich coupling. The model leaves out short-range forces, which can trap a carrier whatever its α.", "Here k is in the reciprocal vectors of the cell that is given.", "The remaining notes are on the crystal's structure and ground state.", "The gap in r²SCAN is typically 20 to 30% too narrow, by our tests."], "caution": "The crystal's structure or ground state is in some doubt; see the notes after the results.", "structure": {"cell": {"a": 12.454, "b": 12.787, "c": 6.605, "beta": 114.15}, "sites": [["Na", "4a", 0, 0, 0], ["Na", "4e", 0, 0.2241, 0.25], ["Na", "4e", 0, 0.5171, 0.25], ["In", "8f", 0.2276, 0.3439, 0.1561], ["P", "4e", 0, 0.7738, 0.25], ["P", "8f", 0.2388, 0.3982, 0.634], ["O", "8f", 0.051, 0.2971, 0.9561], ["O", "8f", 0.0889, 0.1518, 0.7162], ["O", "8f", 0.1365, 0.0764, 0.3316], ["O", "8f", 0.1648, 0.4983, 0.6224], ["O", "8f", 0.1708, 0.3368, 0.4171], ["O", "8f", 0.2377, 0.3291, 0.8288]], "relaxed_in": "r²SCAN", "starting_structure": "a calculated one from the Materials Project"}, "values": {"electron_frohlich_coupling": 3.2, "electron_polaron_binding_meV": 164, "electron_polaron_mass_m_e": 0.95, "hole_frohlich_coupling": null, "hole_polaron_binding_meV": null, "hole_polaron_mass_m_e": null, "mean_longitudinal_polar_phonon_meV": 49}, "ground_state": {"method": "r²SCAN", "program": "dft", "energy_above_hull_meV_per_atom": 0, "magnetic_order": "none"}, "notes_on_the_results": {"notes": ["ε∞ is 2.75 and ε₀ is 9.74, and 1/ε∞ − 1/ε₀, as a mean over directions, is 0.260. The longitudinal polar modes that screen most lie between 16 and 137 meV. One mean stands for them only roughly.", "Electrons, at Γ: the conductivity mass is 0.47, and α uses ⟨√m⟩² = 0.47. Summed over the polar modes, α is 3.20, and with a mean phonon of 49 meV the length √(ħ/2mω) is 12.9 Å. The polaron is bound by 164 meV, and its mass is 0.95.", "Holes, at a point near k = (0.05, 0, −0.44): the conductivity mass is 8.2, and α uses ⟨√m⟩² = 7.8, over 2 bands. Summed over the polar modes, α is 13.05, and with a mean phonon of 49 meV the length √(ħ/2mω) is 3.1 Å. The polaron is bound by 1030 meV, and its mass is 3800. The bands' mixing, which is left out, would make the polaron heavier. By direction and band, the masses run from about 3.4 to 17 or more, so one mass stands for them only roughly. The polaron's binding and mass are unsure, since so strongly coupled a carrier may well trap itself and hop, which a large polaron's model doesn't describe. Many carriers would lie further from the edge than the band was followed, so the conductivity mass and the polaron's mass are rough. None of these numbers for the holes counts as a value, since in r²SCAN another valley, or a flat stretch of the band, lies within 0.05 eV of their edge, and the model leaves that out.", "Each band within 0.12 eV of an edge is calculated out to 0.4 Å⁻¹ from it, and interpolated smoothly between the calculated directions. The conductivity mass is from the carriers' mean squared speed in those bands, by Boltzmann's weights. Their kT is set to two fifths of the phonons' energy, so that a parabolic band's current would be carried at that energy.", "For the coupling and the range of masses, a band is taken as a parabola in each direction, which understates α and the polaron's mass where it flattens further out. Where it doesn't reach the phonons' energy, the parabola is fitted where it comes nearest to that, and is rough. In the coupling, a split-off band counts by its Boltzmann factor at 300 K, or is left out if it's over 0.04 eV away and flat in some direction. A polaron's mass is the conductivity mass times the factor that Feynman's whole solution gives for the ellipsoid that best fits its band.", "The remaining notes are on the crystal's structure and ground state.", "Learned potentials relaxed some other structures of this formula and put them higher, and DFT didn't calculate them, so one may still be lower."]}, "run_times": {"this_property": ["r²SCAN DFPT Γ-point phonons, permittivity and Born charges with their ground state (40 atoms, 24 k-points, further k-points of its own for the field's response): 2.7 min on 16 vCPUs (Intel Xeon).", "r²SCAN single point with band energies, 3 runs (40 atoms, 24 k-points): from 9 s (bands at 1 k-point) to 84 s (bands at 197 k-points) on 16 vCPUs (Intel Xeon), summing to 2.3 min.", "Together these used 79 vCPU-minutes."]}}